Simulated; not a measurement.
{"formula": "Y4MnS7", "space_group": "Cm", "property": "altermagnetism and spin splitting", "method": {"name": "r²SCAN", "program": "dft", "known_error": "Its classing of a given order agreed with a second analysis for all 137 antiferromagnets in our tests, so it is as sure as the calculated order and structure."}, "notes": ["These values belong to the calculated collinear order, which may well not be the real one, and another order would have others.", "The remaining notes are on the crystal's structure and ground state.", "r²SCAN can choose the wrong magnetic order, or give one to a crystal that really has none."], "caution": "The crystal's structure or ground state is in some doubt; see the notes after the results.", "values": {"is_altermagnet": false, "largest_spin_moment_within_a_sphere_μB": 4.35}, "structure": {"cell": {"a": 12.553, "b": 3.806, "c": 11.473, "beta": 105.22}, "sites": [["Y", "2a", 0, 0, 0], ["Y", "2a", 0.1179, 0, 0.4387], ["Y", "2a", 0.3073, 0, 0.2023], ["Y", "2a", 0.6929, 0, 0.7967], ["Mn", "2a", 0.8893, 0, 0.5846], ["S", "2a", 0.0368, 0, 0.7822], ["S", "2a", 0.2724, 0, 0.6525], ["S", "2a", 0.3393, 0, 0.9534], ["S", "2a", 0.5041, 0, 0.5167], ["S", "2a", 0.6602, 0, 0.0578], ["S", "2a", 0.7483, 0, 0.3667], ["S", "2a", 0.9642, 0, 0.2216]], "relaxed_in": "r²SCAN", "starting_structure": "a calculated one from the Materials Project"}, "ground_state": {"method": "r²SCAN", "program": "dft", "energy_above_hull_meV_per_atom": 34, "magnetic_order": "antiferromagnetic"}, "notes_on_the_results": {"notes": ["In the calculated order, spins are opposed in all of the Mn–Mn pairs at 3.81 Å. The real crystal's pattern can be another.", "It isn't an altermagnet, since a translation takes one spin's atoms to the other's, which makes the two spins' bands the same at every k-point. None of the orders that were searched is one.", "The remaining notes are on the crystal's structure and ground state.", "Without a U, the gap in r²SCAN of a compound with moments on an open d shell can be several times too narrow."]}}